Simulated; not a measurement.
{"series": "Loss of X from BeX2 as a radical, in the gas", "what_changes": "the ligand X", "about": "These values are gathered from the members' own records, and the series may have further members that aren't given here. A pair of members is compared in the methods that have both. The methods disagree on it if two put it in opposite orders, each by more than any stated margin, and it's otherwise too close to tell if one is within that margin. Signs are counted likewise. A percentage is null where the mean size is within the margin. Agreement between methods doesn't show that they're right.", "quantities": [{"quantity": "the reaction's enthalpy at 298 K, in kJ/mol", "methods_and_checks": ["Single points, in Gaussian bases, on PBE0-D3(BJ) structures, with shared vibrational and spin–orbit terms. CCSD(T) is in a triple-zeta basis, with MP2's correction to quadruple zeta. A member may never have been made. The check that follows covers only the members that are marked as within it. On 36 measured main-group bond enthalpies (nearly all to H, halogens or alkyls, and none of them to Ga or In), ωB97M-V is off by a mean of 10 kJ/mol (3.1%), and passes the marks that were set beforehand."], "members": [{"member": "BeH2 (X = H)", "ωB97M-V": 405.5, "PBE0-D3(BJ)": 371.7, "r²SCAN-D4": 372.7, "ωB97M(2)": 389.8, "CCSD(T)": 393.0}, {"member": "BeMe2 (X = Me)", "ωB97M-V": 406.0, "PBE0-D3(BJ)": 377.6, "r²SCAN-D4": 362.1, "ωB97M(2)": 390.0, "CCSD(T)": 388.3}, {"member": "BeEt2 (X = Et)", "ωB97M-V": 373.4, "PBE0-D3(BJ)": 343.6, "r²SCAN-D4": 326.8, "ωB97M(2)": 360.0, "CCSD(T)": 359.6}, {"member": "BeF2 (X = F)", "ωB97M-V": 697.1, "PBE0-D3(BJ)": 669.0, "r²SCAN-D4": 675.3, "ωB97M(2)": 679.2, "CCSD(T)": 700.1}, {"member": "BeCl2 (X = Cl)", "ωB97M-V": 551.4, "PBE0-D3(BJ)": 528.5, "r²SCAN-D4": 530.0, "ωB97M(2)": 531.3, "CCSD(T)": 536.6}, {"member": "BeBr2 (X = Br)", "ωB97M-V": 471.0, "PBE0-D3(BJ)": 458.1, "r²SCAN-D4": 459.3, "ωB97M(2)": 463.0, "CCSD(T)": 468.2}, {"member": "BeI2 (X = I)", "ωB97M-V": 385.4, "PBE0-D3(BJ)": 377.2, "r²SCAN-D4": 372.2, "ωB97M(2)": 382.2, "CCSD(T)": 384.4}, {"member": "Be(NH2)2 (X = NH2, amido)", "ωB97M-V": 500.5, "PBE0-D3(BJ)": 470.7, "r²SCAN-D4": 460.5, "ωB97M(2)": 484.9, "CCSD(T)": 487.5}, {"member": "Be(NMe2)2 (X = NMe2, dimethylamido)", "ωB97M-V": 435.5, "PBE0-D3(BJ)": 405.1, "r²SCAN-D4": 390.6, "ωB97M(2)": 423.4, "CCSD(T)": 429.7}, {"member": "Be(NEtMe)2 (X = NEtMe, ethylmethylamido)", "ωB97M-V": 442.3, "PBE0-D3(BJ)": 410.7, "r²SCAN-D4": 396.9, "ωB97M(2)": 428.8, "CCSD(T)": 434.7}, {"member": "Be(NEt2)2 (X = NEt2, diethylamido)", "ωB97M-V": 443.5, "PBE0-D3(BJ)": 410.1, "r²SCAN-D4": 396.0, "ωB97M(2)": 429.0, "CCSD(T)": 435.0}, {"member": "Be(OH)2 (X = OH, hydroxo)", "ωB97M-V": 582.8, "PBE0-D3(BJ)": 554.3, "r²SCAN-D4": 552.6, "ωB97M(2)": 568.4, "CCSD(T)": 578.3}, {"member": "Be(OMe)2 (X = OMe, methoxo)", "ωB97M-V": 510.1, "PBE0-D3(BJ)": 479.4, "r²SCAN-D4": 472.5, "ωB97M(2)": 498.6, "CCSD(T)": 513.3}, {"member": "Be(OEt)2 (X = OEt, ethoxo)", "ωB97M-V": 513.3, "PBE0-D3(BJ)": 482.5, "r²SCAN-D4": 476.1, "ωB97M(2)": 502.3, "CCSD(T)": 516.9}, {"member": "Be(OiPr)2 (X = OiPr, isopropoxo)", "ωB97M-V": 522.7, "PBE0-D3(BJ)": 491.6, "r²SCAN-D4": 485.0, "ωB97M(2)": 510.3, "CCSD(T)": 523.6}, {"member": "Be(OtBu)2 (X = OtBu, tert-butoxo)", "ωB97M-V": 525.1, "PBE0-D3(BJ)": 493.1, "r²SCAN-D4": 486.7, "ωB97M(2)": 512.6, "CCSD(T)": 525.6}], "agreement": {"margin": 4.0, "all methods": {"on_each_member's_sign": {"agree": 16, "disagree": 0}, "on_each_pair's_order": {"agree": 113, "disagree": 3, "too_close_to_tell": 4}}, "PBE0-D3(BJ) against ωB97M-V": {"on_each_member's_sign": {"agree": 16, "disagree": 0}, "on_each_pair's_order": {"agree": 114, "disagree": 1, "too_close_to_tell": 5}, "mean_difference": -27.6, "mean_absolute_difference_as_percent_of_the_mean_size": 5.7, "mean_absolute_difference_in_changes_between_members_as_percent_of_their_mean_size": 7.2}, "r²SCAN-D4 against ωB97M-V": {"on_each_member's_sign": {"agree": 16, "disagree": 0}, "on_each_pair's_order": {"agree": 113, "disagree": 1, "too_close_to_tell": 6}, "mean_difference": -34.4, "mean_absolute_difference_as_percent_of_the_mean_size": 7.1, "mean_absolute_difference_in_changes_between_members_as_percent_of_their_mean_size": 14.0}, "ωB97M(2) against ωB97M-V": {"on_each_member's_sign": {"agree": 16, "disagree": 0}, "on_each_pair's_order": {"agree": 116, "disagree": 0, "too_close_to_tell": 4}, "mean_difference": -13.2, "mean_absolute_difference_as_percent_of_the_mean_size": 2.7, "mean_absolute_difference_in_changes_between_members_as_percent_of_their_mean_size": 4.6}, "CCSD(T) against ωB97M-V": {"on_each_member's_sign": {"agree": 16, "disagree": 0}, "on_each_pair's_order": {"agree": 115, "disagree": 0, "too_close_to_tell": 5}, "mean_difference": -5.68, "mean_absolute_difference_as_percent_of_the_mean_size": 1.5, "mean_absolute_difference_in_changes_between_members_as_percent_of_their_mean_size": 8.9}}}, {"quantity": "the length of the bond that breaks, in Å", "methods_and_checks": ["Relaxed in PBE0-D3(BJ), in the DFT code. On 33 measured gas-phase bond lengths, PBE0-D3(BJ) is off by a mean of 0.009 Å (0.5%), and passes the marks that were set beforehand."], "members": [{"member": "BeH2 (X = H)", "PBE0-D3(BJ)": 1.338}, {"member": "BeMe2 (X = Me)", "PBE0-D3(BJ)": 1.68}, {"member": "BeEt2 (X = Et)", "PBE0-D3(BJ)": 1.688}, {"member": "BeF2 (X = F)", "PBE0-D3(BJ)": 1.378}, {"member": "BeCl2 (X = Cl)", "PBE0-D3(BJ)": 1.797}, {"member": "BeBr2 (X = Br)", "PBE0-D3(BJ)": 1.945}, {"member": "BeI2 (X = I)", "PBE0-D3(BJ)": 2.159}, {"member": "Be(NH2)2 (X = NH2, amido)", "PBE0-D3(BJ)": 1.507}, {"member": "Be(NMe2)2 (X = NMe2, dimethylamido)", "PBE0-D3(BJ)": 1.508}, {"member": "Be(NEtMe)2 (X = NEtMe, ethylmethylamido)", "PBE0-D3(BJ)": 1.511}, {"member": "Be(NEt2)2 (X = NEt2, diethylamido)", "PBE0-D3(BJ)": 1.515}, {"member": "Be(OH)2 (X = OH, hydroxo)", "PBE0-D3(BJ)": 1.425}, {"member": "Be(OMe)2 (X = OMe, methoxo)", "PBE0-D3(BJ)": 1.407}, {"member": "Be(OEt)2 (X = OEt, ethoxo)", "PBE0-D3(BJ)": 1.413}, {"member": "Be(OiPr)2 (X = OiPr, isopropoxo)", "PBE0-D3(BJ)": 1.415}, {"member": "Be(OtBu)2 (X = OtBu, tert-butoxo)", "PBE0-D3(BJ)": 1.416}]}]}